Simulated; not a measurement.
{"film": "Rh", "face": "Rh(111)", "precursor": "Rh(CH2CHCHCH2)Cp", "co_reactants": ["N2O"], "abbreviations": {"CpH": "cyclopentadiene, C5H6", "Cp": "cyclopentadienyl, C5H5"}, "about": "A calculated cycle of thermal atomic layer deposition (ALD), in growth on one face of the film itself, so it says nothing of nucleation on another material. Its values are calculated, and use a measurement only where they say so. The precursor and the process may never have been tried, and volatility wasn't calculated. * marks an adsorbed species, (g) a gas and (s) a solid. Formulas show which atoms are joined, and no multiple bonds.", "caveat": "In rev-vdW-DF2's tests of this slab with Cl, CO and an adatom, a finer k-mesh than the energies' moved an energy of adsorption by up to 0.01 eV (0.6%), a wider cell (where the site was the same) by 0.04 eV (2.1%), and more held layers by 0.06 eV (3.0%), where the percentages are of those energies' mean size. The clean slab has no moment in rev-vdW-DF2, but r²SCAN+rVV10 has a magnetic state that is 3 meV an atom lower, which isn't used.", "series": ["Thermal ALD on Rh(111) with N2O, in which the metal's precursor changes", "Thermal ALD on Rh(111) from Rh(CH2CHCHCH2)Cp, in which the co-reactant changes", "Thermal ALD from Rh(CH2CHCHCH2)Cp and N2O, in which the film or its face changes"], "conditions": "Rh(CH2CHCHCH2)Cp at 10 Pa for 2 s, then N2O at 100 Pa for 10 s, each followed by 5 s in vacuum.", "method": {"slab": "The slab was cut from the crystal at rev-vdW-DF2's lattice (a = 3.811 Å), and is 6.6 Å thick, with its lowest 50% of atoms held.", "dft": "Plane-wave PAW DFT in our DFT code. Each adsorbed fragment and each step was calculated alone on a slab about 11 to 14 Å wide. Learned potentials proposed poses and paths, and rev-vdW-DF2 gave the structures and the adsorbates' harmonic vibrations. r²SCAN+rVV10, optB88-vdW and RPBE are single points on those. optB88-vdW is close kin to rev-vdW-DF2, so their agreement shows little. RPBE has no dispersion, and can leave a molecule unbound on those structures, which acts as a false barrier to its landing, so its kinetics means little for bulky precursors.", "network": "The steps were listed by rule: the loss of each ligand, the scissions of small fragments, chosen transfers of H and of ligands, and the ways to volatile products. A step outside that list may be faster. A metal complex or silane that any of our cycles doses is taken only in the pose in which it lands, even where a step makes it on the face. Some have a form that is lower by 0.2 to about 2 eV, so such a step can be far too slow. A larger ligand breaks down only by the one or two routes that a rough search with the learned potential PET-MAD found easiest, and takes H in one order. That choice matters: for one Ru precursor, adding other cycles' carbon fragments cut the growth 7 to 600 times, and the precursor's own deposition thousands of times.", "rates": "Harmonic transition-state theory, on the adsorbates' own modes less a saddle's lowest, with those under 50 cm⁻¹ raised to that, and ideal gases with their full entropy. There's no tunnelling, and equivalent paths count once. Diffusion and a molecule's landing in its adsorbed state are assumed to have no barrier. An atom joins or leaves a solid, with no barrier, as a bare adatom. On a flat face a lone one usually lies well above the solid, so the last ligand may leave more easily at a real step or island. A metal atom can also do so with one of the face's O, as at a kink, and in a further run with one halogen. Either can give etching, which may or may not be real. Where DFT's layers of a compound film's own elements, or of Al or Zn, gather into islands, atoms also pass straight between those and the solids, which can speed etching as well as growth, though a step's values are a lone adatom's. Other atoms first have to leave theirs.", "simulation": "Our own mean-field rate equations, with 15 sites a nm² and nothing fitted to measurements, ran from the clean face for up to 100 cycles. Residues can go on building up for thousands, so even a growth that isn't marked as still changing may later fall, or stop. By-products never return, one with a metal, Si or B but no C or H leaves no faster than its vapour pressure in that functional allows (where it isn't also a reactant, and the calculated solids and 100 Pa of O2 can make it up; RPBE's is often many powers of ten above the others', and can give false etching), and the face keeps its structure. In a cycle, residues stay on top and block the face, and a solid that their chemical potentials favour is only noted. The precursor was also run by itself, on the steps that all its cycles on this face share, and once more with its metal's carbides, nitrides, oxides and phosphides free to grow and one atomic layer of the film within reach. Any carbon of its own can also become graphite, with no barrier, in a third such run, and in no other. In those three its own O, and its N except on a nitride, are crowded as its other fragments are. No other solid has a surface of its own, so the model can miss the growth of an oxide that ends a real window. The cycles ended sooner only where they repeated exactly, or were very slow to integrate. Any others are marked as still changing if their deposit varied by over 5% plus 0.005 atoms a nm² in the last 30, unless they swing. A swing's mean can depend on the time steps. Bare foreign adatoms that are under 1e-20 a site name no solid, unless the face also holds islands of them, or bare carbon chains.", "crowding": "A fragment's binding weakens as in DFT's layers of it, or of one with the same two or more atoms other than H, and steeply beyond the densest, which a small cell can make too sharp for a large ligand. Any other, and NH3, is raised by the layer's spreading pressure times its van der Waals footprint, and if it's volatile by at most its binding. Any attraction in DFT's layers is left out, unless single atoms gather into islands. A gas with a calculated vapour pressure counts as volatile above 1e-4 Pa, a sharp switch that can itself start or stop the growth. Only this cycle's own layers lend their curves, so another cycle on this face may crowd the same fragment differently. A molecule that may lie on top of the layer takes almost no room, so one that evaporates slowly can pile up past a layer. A metal complex's saddle is raised as its reactants are, and any other by the mean of its two sides. There are no hydrogen bonds between unlike species, so NH3 and H2O are hindered too much. In 5678 of our rev-vdW-DF2 calculations of a fragment or a saddle in a layer of another, made after this rule was chosen, the mean rise was 0.52 eV, and 0.80 eV by this rule, whose mean error was 0.50 eV (77% of the rises' mean size). 40% of those layers were of O, CO, Cl or F, and 75% on pure metals. A full layer can jam, since a step's products need their whole size in it, which can give a false lack of growth. Growth can be very sensitive to those sizes: making one residue 7% smaller cut one cycle's a hundredfold, and giving fragments that differ only in H their own sizes, in place of one, moved some onsets by over 200 K, in several functionals alike. The model also assumes that H crowds only H, that bare metal atoms crowd only each other, that a co-reactant's own O, N, halogen, Si, B, Al or Zn species crowd only each other (but for O beside a halide or oxide precursor), and that all the rest crowd each other. In DFT's layers those groups do crowd each other. The assumption stands in for a real layer's defects and for reactions on top of it, so the groups' amounts can add up to more than a real face holds. One further run has a single group. Where a layer was calculated in two cells, and its lone fragment binds more strongly in the wider one than in the narrower, that gain counts as part of the crowding here, also for the fragments that take its curve, and so isn't in the printed steps."}, "checks_against_measurements": ["This model missed our pass mark against published processes (70% of each outcome right, and temperatures within 50 K, better than guessing their median and 75% in order). So did an earlier version, whose cases guided its changes. It ran at its own doses, on flat faces, and is fitted to no case, but wasn't built blind to any. Growth counted, self-limited or not, at any temperature that the paper tried, unless one foreign solid stayed favoured. The figures are rev-vdW-DF2's. Its new cases are too few for a pass. Of 6 processes that grew the metal, it grew it in 3, but all of those are just old cases with one more dose. In 6 that grew an oxide or a nitride, it grew no metal, but nothing else either. For 7 precursors, its temperatures of decomposition were a mean 219 K from the published ones (42% of the absolute temperature; +162 K with its sign), or 120 K (23%; +40 K) if their carbon can become graphite, against 85 K for guessing their median. Many of the published ones are only upper bounds, and one is disputed. On the old cases, which are no test of the changes, it grew the metal in 19 of the 24 that did (RPBE in 4, and rev-vdW-DF2 in 2 if every adsorbate crowds every other), and wrongly in 3 of the 11 that didn't. It was off by 78 K (16%; +58 K) in 18 lowest reported temperatures of growth, against 47 K for guessing, and by 267 K (50%; +255 K) in 8 of decomposition, or 126 K (24%; +37 K) with graphite, against 86 K. Temperatures outside 50 to 650 °C count as those ends, and without graphite 9 of the 15 precursors didn't decompose below 650 °C. Most of the processes that grew the metal burn the ligands of Ru, Rh or Ir, and none confirms the model's growth from a chloride, or of a silicide or an aluminide.", "Against the tabulated enthalpies of 26 whole reactions of 12 precursors (halides, carbonyls and RuO₄), for each molecule of precursor, the mean absolute error was 1.57 eV (47% of the mean size) in rev-vdW-DF2, 1.59 (47%) in r²SCAN+rVV10, 1.94 (57%) in optB88-vdW and 1.76 (52%) in RPBE. Every one was too far uphill in every method, so the methods' spread doesn't show this error. VASP repeated three of them in all but RPBE, and was a further 0.05 to 0.36 eV uphill (2% to 13% of the error). In rev-vdW-DF2, 93 differences between them of over 0.3 eV (5.1 on average) were 15% off, and 95% had the right sign. So rev-vdW-DF2 missed our pass mark (0.5 eV and 15%). For 3 that burn two precursors' ligands, the mean absolute error was 5.53 eV (8.9% of the mean size) in rev-vdW-DF2, 4.46 (7.1%) in r²SCAN+rVV10, 5.67 (9.1%) in optB88-vdW and 4.88 (7.8%) in RPBE. So rev-vdW-DF2 missed our pass mark (the same).", "Against 15 barriers of small molecules on Ru, Rh, Ir and NiAl, derived from measurements (three are those of functionals that match molecular beams, one of them RPBE), the mean absolute error was 0.41 eV (46% of the mean size) in rev-vdW-DF2, 0.50 (55%) in r²SCAN+rVV10, 0.35 (39%) in optB88-vdW and 0.16 (18%) in RPBE. On average rev-vdW-DF2 put the 7 from the gas 0.56 eV (77%) too low, the 5 splittings on the surface 0.29 eV (31%) too low and the 3 recombinations 0.28 eV (22%) too high. In rev-vdW-DF2, 29 differences between them of over 0.2 eV (0.87 on average) were 58% off, and 86% had the right sign. So rev-vdW-DF2 missed our pass mark (0.2 eV and 25%, with differences under 50% off and 85% right in sign). RPBE met it. Trends between faces are barely tested. No measured case had a halogen, a precursor or a large ligand, or was on Mo or a silicide.", "Against 9 binding energies of H, O and small molecules on Ru, Rh and Ir, derived from measurements, the mean absolute error was 0.33 eV (29% of the mean size) in rev-vdW-DF2, 0.49 (43%) in r²SCAN+rVV10, 0.33 (29%) in optB88-vdW and 0.29 (25%) in RPBE. In rev-vdW-DF2, all of them were too strong. RPBE's error is mostly that of NH₃ and two alkanes, which it binds too weakly or not at all. In rev-vdW-DF2, 7 differences between them of over 0.2 eV (0.61 on average) were 25% off, and 100% had the right sign. So rev-vdW-DF2 missed our pass mark (0.2 eV and 25%, with differences under 50% off and 85% right in sign). Trends between faces are barely tested. No measured case had a halogen, a precursor or a large ligand, or was on Mo or a compound."], "this_network": {"fragments": 106, "steps": {"with a saddle": 193, "with an estimated top": 4, "left out for want of a value": 1}, "layers": 19, "left_out": ["CH2* + O* → CH* + OH*"]}, "how_steps_are_given": "Each functional's list is the reaction energy and the barrier (electronic, in eV), and log10 of the rate constant per second at 200, 300 and 400 °C. All are for the bare face, and count from reactants that lie apart, so crowding changes them. A rate is the constant times each reactant's coverage, and a landing's is for one site at its dose's pressure. The bonds and the prefactor are rev-vdW-DF2's, and the prefactor goes with the electronic barrier at 300 °C. The lists of fastest steps rank only scissions, chosen transfers and desorption, and not additions or most other reverse steps, which may be faster.", "cycle": {"simulation": "rev-vdW-DF2's at 350 °C", "outcome": "self-limited growth", "its last cycle's balance for each Rh atom, to two figures, without traces but with side reactions, which an endless supply of gas can make huge": "Rh(CH2CHCHCH2)Cp(g) + 17 N2O(g) → Rh(s) + 0.058 CpH(g) + 6.7 CO2(g) + 0.2 HCN(g) + 1.7 CO(g) + 3.3 H2(g) + 17 N2(g) + 0.26 NO(g) + 1.8 H2O(g)", "route": "One closed route along that cycle's net flows, for one unit of Rh. Others run beside it, so its net reaction needn't be the balance.", "net": {"reaction": "Rh(CH2CHCHCH2)Cp(g) + 18 N2O(g) → Rh(s) + 9 CO2(g) + 11/2 H2(g) + 18 N2(g)", "electronic energy, and free energy at 200, 300 and 400 °C with each gas at 1 bar, in eV": {"rev-vdW-DF2": [-41.68, -52.36, -54.23, -56.15], "r²SCAN+rVV10": [-43.35, -54.02, -55.89, -57.81], "optB88-vdW": [-43.5, -54.18, -56.05, -57.97], "RPBE": [-43.21, -53.88, -55.75, -57.67]}, "agreement": "The functionals agree on the sign at 300 °C, where they differ by up to 1.82 eV, or 3% of its mean size.", "by_other_methods": {"about": "Enthalpy at 298 K, partly from measurement. The gases and the solid's free atoms are in each method, in Gaussians, with rev-vdW-DF2's vibrations. The atoms condense by their elements' measured enthalpies of sublimation (CRC Handbook, 2000), and a compound forms from its elements in rev-vdW-DF2. It has no spin–orbit coupling, whose lowering of a heavy atom would put deposition further downhill. No rate or simulation uses it. Against the tabulated enthalpies of 12 reductions of gaseous halides and oxides by H₂, the mean absolute error was 0.46 eV (20% of the mean size) in ωB97M-V, 0.55 (23%) in ωB97M(2) and 0.35 (15%) in CCSD(T). So ωB97M-V missed our pass mark (0.5 eV and 15%). On the 26 reactions by which the slabs' methods were checked, the mean absolute error was 0.72 eV (21% of the mean size) in ωB97M-V, 0.85 (25%) in ωB97M(2) and 0.32 (9.4%) in CCSD(T). On the 3 that burn ligands, the mean absolute error was 1.68 eV (2.7% of the mean size) in ωB97M-V, 1.68 (2.7%) in ωB97M(2) and 0.32 (2.1%) in CCSD(T) (on the 1 that gave a value). No scored case had Rh or Ir.", "enthalpy_at_25_°C_eV": {"CCSD(T)": -55.19, "ωB97M-V": -55.46, "ωB97M(2)": -54.35}}}, "doses": [{"dose": "Rh(CH2CHCHCH2)Cp", "sum": "Rh(CH2CHCHCH2)Cp(g) + 6 O* → Rh(s) + 3 CO2(g) + 2 CCHC* + 9/2 H2(g)", "steps": [{"step": "Rh(CH2CHCHCH2)Cp(g) → Rh(CH2CHCHCH2)(Cp)*", "rev-vdW-DF2": [-2.83, 0.0, 3.7, 3.7, 3.7], "r²SCAN+rVV10": [-3.29, 0.0, 3.7, 3.7, 3.7], "optB88-vdW": [-2.8, 0.0, 3.7, 3.7, 3.7], "RPBE": [-0.57, 0.0, 3.7, 3.7, 3.5]}, {"step": "Rh(CH2CHCHCH2)(Cp)* → Rh(CH2CHCHCH2)* + (Cp)*", "rev-vdW-DF2": [-0.59, 0.0, 12.3, 12.3, 12.3], "r²SCAN+rVV10": [-0.69, 0.0, 12.3, 12.3, 12.3], "optB88-vdW": [-0.6, 0.0, 12.5, 12.5, 12.4], "RPBE": [-0.5, 0.0, 12.6, 12.6, 12.5], "bonds_at_the_saddle": "Rh–C 2.68 Å", "log10_prefactor": 12.3}, {"step": "(Cp)* → CHCHCHCHCH*", "rev-vdW-DF2": [0.36, 1.14, 1.6, 3.6, 5.0], "r²SCAN+rVV10": [0.31, 1.17, 1.3, 3.3, 4.8], "optB88-vdW": [0.44, 1.2, 0.9, 3.0, 4.5], "RPBE": [0.47, 1.23, 0.6, 2.8, 4.3], "bonds_at_the_saddle": "C–C 1.99 Å", "log10_prefactor": 13.6}, {"step": "Rh(CH2CHCHCH2)* → Rh(CH2CHCHCH)* + H*", "rev-vdW-DF2": [-0.21, 0.44, 9.5, 10.0, 10.4], "r²SCAN+rVV10": [-0.3, 0.39, 10.0, 10.5, 10.8], "optB88-vdW": [-0.1, 0.59, 7.9, 8.7, 9.3], "RPBE": [0.11, 0.63, 7.4, 8.3, 8.9], "bonds_at_the_saddle": "C–H 1.60 Å", "log10_prefactor": 13.9}, {"step": "Rh(CH2CHCHCH)* → Rh* + CH2CHCHCH*", "rev-vdW-DF2": [0.23, 0.53, 7.6, 8.6, 9.2], "r²SCAN+rVV10": [0.28, 0.53, 7.5, 8.5, 9.2], "optB88-vdW": [0.24, 0.55, 7.3, 8.3, 9.0], "RPBE": [0.22, 0.6, 6.8, 7.9, 8.6], "bonds_at_the_saddle": "Rh–C 2.73 Å", "log10_prefactor": 13.2}, {"step": "CHCHCHCHCH* → CHCHCHCHC* + H*", "rev-vdW-DF2": [-0.25, 0.33, 10.6, 11.1, 11.4], "r²SCAN+rVV10": [-0.31, 0.31, 10.8, 11.2, 11.5], "optB88-vdW": [-0.2, 0.38, 10.0, 10.6, 11.0], "RPBE": [-0.22, 0.37, 10.2, 10.7, 11.1], "bonds_at_the_saddle": "C–H 1.57 Å", "log10_prefactor": 13.9}, {"step": "CHCHCHCHC* → CCHCHCHC* + H*", "rev-vdW-DF2": [-0.23, 0.39, 10.6, 11.1, 11.6], "r²SCAN+rVV10": [-0.3, 0.35, 11.0, 11.5, 11.9], "optB88-vdW": [-0.21, 0.42, 10.2, 10.8, 11.3], "RPBE": [-0.27, 0.37, 10.8, 11.3, 11.7], "bonds_at_the_saddle": "C–H 1.50 Å", "log10_prefactor": 14.5}, {"step": "CCHCHCHC* + O* → CCHCHCHCO*", "rev-vdW-DF2": [0.28, 1.66, -4.6, -1.5, 0.6], "r²SCAN+rVV10": [0.32, 1.81, -6.2, -2.8, -0.5], "optB88-vdW": [0.32, 1.68, -4.8, -1.7, 0.5], "RPBE": [0.29, 1.7, -5.0, -1.9, 0.4], "bonds_at_the_saddle": "C–O 1.89 Å", "log10_prefactor": 13.1}, {"step": "CCHCHCHCO* → CHCHCHC* + CO*", "rev-vdW-DF2": [-0.66, 0.7, 6.7, 8.0, 8.8], "r²SCAN+rVV10": [-0.68, 0.77, 6.0, 7.3, 8.3], "optB88-vdW": [-0.6, 0.71, 6.6, 7.9, 8.8], "RPBE": [-0.77, 0.53, 8.6, 9.5, 10.1], "bonds_at_the_saddle": "C–C 1.82 Å", "log10_prefactor": 14.1}, {"step": "CH2CHCHCH* → CH2CHCHC* + H*", "rev-vdW-DF2": [-0.17, 0.39, 10.1, 10.7, 11.1], "r²SCAN+rVV10": [-0.27, 0.33, 10.7, 11.2, 11.5], "optB88-vdW": [-0.09, 0.47, 9.2, 9.9, 10.4], "RPBE": [-0.13, 0.43, 9.6, 10.2, 10.7], "bonds_at_the_saddle": "C–H 1.56 Å", "log10_prefactor": 14.1}, {"step": "CH2CHCHC* → CHCHCHC* + H*", "rev-vdW-DF2": [-0.03, 0.61, 7.8, 8.7, 9.3], "r²SCAN+rVV10": [-0.11, 0.59, 8.1, 8.9, 9.5], "optB88-vdW": [0.13, 0.73, 6.5, 7.6, 8.4], "RPBE": [0.15, 0.76, 6.3, 7.4, 8.2], "bonds_at_the_saddle": "C–H 1.62 Å", "log10_prefactor": 14.1}, {"step": "CHCHCHC* → CCHCHC* + H*", "times": "2", "rev-vdW-DF2": [-0.25, 0.33, 10.8, 11.2, 11.5], "r²SCAN+rVV10": [-0.31, 0.3, 11.0, 11.4, 11.7], "optB88-vdW": [-0.21, 0.38, 10.2, 10.7, 11.1], "RPBE": [-0.23, 0.36, 10.4, 10.9, 11.3], "bonds_at_the_saddle": "C–H 1.57 Å", "log10_prefactor": 14.1}, {"step": "CCHCHC* + O* → CCHCHCO*", "times": "2", "rev-vdW-DF2": [0.0, 1.73, -4.7, -1.5, 0.8], "r²SCAN+rVV10": [0.07, 1.94, -6.9, -3.3, -0.8], "optB88-vdW": [-0.02, 1.65, -3.8, -0.8, 1.4], "RPBE": [-0.1, 1.61, -3.4, -0.4, 1.7], "bonds_at_the_saddle": "C–O 1.89 Å", "log10_prefactor": 13.8}, {"step": "CCHCHCO* → CHCHC* + CO*", "times": "2", "rev-vdW-DF2": [-0.43, 0.87, 4.9, 6.5, 7.6], "r²SCAN+rVV10": [-0.47, 0.92, 4.3, 6.0, 7.2], "optB88-vdW": [-0.42, 0.87, 4.9, 6.5, 7.6], "RPBE": [-0.56, 0.68, 6.9, 8.1, 9.0], "bonds_at_the_saddle": "C–C 1.80 Å", "log10_prefactor": 14.1}, {"step": "CHCHC* → CCHC* + H*", "times": "2", "rev-vdW-DF2": [0.23, 0.75, 6.4, 7.6, 8.4], "r²SCAN+rVV10": [0.19, 0.75, 6.4, 7.6, 8.4], "optB88-vdW": [0.32, 0.84, 5.5, 6.8, 7.8], "RPBE": [0.29, 0.81, 5.8, 7.1, 8.0], "bonds_at_the_saddle": "C–H 1.63 Å", "log10_prefactor": 14.2}, {"step": "CO* + O* → CO2*", "times": "3", "rev-vdW-DF2": [0.95, 1.43, -2.1, 0.6, 2.5], "r²SCAN+rVV10": [1.12, 1.54, -3.2, -0.3, 1.7], "optB88-vdW": [0.86, 1.39, -1.6, 1.0, 2.9], "RPBE": [0.38, 1.36, -1.2, 1.3, 3.1], "bonds_at_the_saddle": "O–C 1.78 Å", "log10_prefactor": 13.2}, {"step": "CO2* → CO2(g)", "times": "3", "rev-vdW-DF2": [0.17, 0.17, 12.3, 12.4, 12.5], "r²SCAN+rVV10": [0.27, 0.27, 11.3, 11.6, 11.8], "optB88-vdW": [0.23, 0.23, 11.7, 11.9, 12.1], "RPBE": [-0.11, 0.0, 13.0, 13.1, 13.1], "log10_prefactor": 14.0}, {"step": "2 H* → H2*, with no saddle by assumption", "times": "9/2", "note": "Many starts of H2* fell apart as they relaxed on the learned potential PET-MAD, so the simulation lets it split and rejoin with no saddle, beside any path that has one. DFT didn't test that.", "reaction_energy_eV": {"rev-vdW-DF2": 0.57, "r²SCAN+rVV10": 0.62, "optB88-vdW": 0.53, "RPBE": 0.53}}, {"step": "H2* → H2(g)", "times": "9/2", "rev-vdW-DF2": [0.47, 0.47, 9.4, 10.2, 10.7], "r²SCAN+rVV10": [0.65, 0.65, 7.4, 8.6, 9.3], "optB88-vdW": [0.39, 0.39, 10.3, 10.9, 11.3], "RPBE": [0.22, 0.22, 12.0, 12.3, 12.6], "log10_prefactor": 14.3}, {"step": "Rh* → Rh(s)", "reaction_energy_eV": {"rev-vdW-DF2": -1.55, "r²SCAN+rVV10": -1.62, "optB88-vdW": -1.47, "RPBE": -1.36}}]}, {"dose": "N2O", "sum": "18 N2O(g) + 2 CCHC* → 6 CO2(g) + H2(g) + 18 N2(g) + 6 O*", "steps": [{"step": "N2O(g) → N2O*", "times": "18", "rev-vdW-DF2": [-0.6, 0.0, 5.1, 5.0, 5.0], "r²SCAN+rVV10": [-0.79, 0.0, 5.1, 5.0, 5.0], "optB88-vdW": [-0.57, 0.0, 5.1, 5.0, 5.0], "RPBE": [0.22, 0.22, -0.8, -0.3, 0.1]}, {"step": "CCHC* → CHC* + C*", "times": "2", "rev-vdW-DF2": [-0.02, 1.13, 2.1, 4.2, 5.6], "r²SCAN+rVV10": [-0.18, 1.13, 2.2, 4.2, 5.6], "optB88-vdW": [0.04, 1.13, 2.2, 4.2, 5.6], "RPBE": [0.07, 1.18, 1.6, 3.7, 5.2], "bonds_at_the_saddle": "C–C 2.15 Å", "log10_prefactor": 14.1}, {"step": "N2O* → N2* + O*", "times": "18", "rev-vdW-DF2": [-2.52, 0.21, 11.7, 12.1, 12.3], "r²SCAN+rVV10": [-2.7, 0.24, 11.3, 11.8, 12.1], "optB88-vdW": [-2.65, 0.1, 12.8, 13.0, 13.1], "RPBE": [-2.58, 0.17, 12.1, 12.4, 12.6], "bonds_at_the_saddle": "N–O 1.54 Å", "log10_prefactor": 13.9}, {"step": "CHC* → CH* + C*", "times": "2", "rev-vdW-DF2": [-0.45, 0.87, 3.6, 5.2, 6.3], "r²SCAN+rVV10": [-0.57, 0.85, 3.9, 5.4, 6.5], "optB88-vdW": [-0.45, 0.86, 3.7, 5.2, 6.3], "RPBE": [-0.42, 0.87, 3.6, 5.1, 6.3], "bonds_at_the_saddle": "C–C 2.29 Å", "log10_prefactor": 12.8}, {"step": "N2* → N2(g)", "times": "18", "rev-vdW-DF2": [0.64, 0.64, 9.1, 10.1, 10.8], "r²SCAN+rVV10": [0.76, 0.76, 7.8, 9.0, 9.9], "optB88-vdW": [0.63, 0.63, 9.2, 10.2, 10.9], "RPBE": [0.21, 0.21, 13.0, 13.1, 13.1], "log10_prefactor": 15.7}, {"step": "CH* → C* + H*", "times": "2", "rev-vdW-DF2": [0.28, 1.03, 3.5, 5.2, 6.4], "r²SCAN+rVV10": [0.17, 0.98, 3.9, 5.6, 6.8], "optB88-vdW": [0.35, 1.09, 2.8, 4.6, 5.9], "RPBE": [0.37, 1.1, 2.7, 4.5, 5.9], "bonds_at_the_saddle": "C–H 1.61 Å", "log10_prefactor": 14.2}, {"step": "C* + O* → CO*", "times": "6", "rev-vdW-DF2": [-0.96, 1.84, -6.1, -2.7, -0.3], "r²SCAN+rVV10": [-0.79, 2.03, -8.2, -4.4, -1.8], "optB88-vdW": [-1.0, 1.84, -6.1, -2.7, -0.3], "RPBE": [-1.24, 1.8, -5.7, -2.4, 0.0], "bonds_at_the_saddle": "C–O 1.86 Å", "log10_prefactor": 13.5}, {"step": "CO* + O* → CO2*", "times": "6", "values": "as above"}, {"step": "CO2* → CO2(g)", "times": "6", "values": "as above"}, {"step": "2 H* → H2*, with no saddle by assumption", "values": "as above"}, {"step": "H2* → H2(g)", "values": "as above"}]}]}, "competing_reactions": {"fastest_steps_of_each_reactant_and_ligand": {"Rh(CH2CHCHCH2)(Cp)*": [{"step": "Rh(CH2CHCHCH2)(Cp)* → Rh(CH2CHCHCH2)* + (Cp)*", "values": "as above"}, {"step": "Rh(CH2CHCHCH2)(Cp)* → Rh(cyclo[CCHCHCHCH])(CH2CHCHCH2)* + H*", "rev-vdW-DF2": [-0.86, 0.54, 8.0, 8.8, 9.4], "r²SCAN+rVV10": [-1.03, 0.54, 7.9, 8.8, 9.3], "optB88-vdW": [-0.76, 0.58, 7.6, 8.4, 9.1], "RPBE": [-0.59, 0.69, 6.4, 7.4, 8.2], "bonds_at_the_saddle": "C–H 1.60 Å", "log10_prefactor": 13.5}, {"step": "Rh(CH2CHCHCH2)(Cp)* → Rh(CH2CHCHCH)(Cp)* + H*", "note": "Its top is the highest of several saddles.", "rev-vdW-DF2": [-0.66, 0.63, 7.7, 8.6, 9.2], "r²SCAN+rVV10": [-0.72, 0.57, 8.3, 9.0, 9.6], "optB88-vdW": [-0.61, 0.76, 6.3, 7.4, 8.1], "RPBE": [-0.7, 0.95, 4.3, 5.7, 6.7], "bonds_at_the_saddle": "C–H 1.59 Å", "log10_prefactor": 14.1}, {"step": "Rh(CH2CHCHCH2)(Cp)* → Rh(CH2CHCHCH2)Cp(g)", "rev-vdW-DF2": [2.83, 2.83, -12.5, -7.3, -3.7], "r²SCAN+rVV10": [3.29, 3.29, -17.4, -11.3, -7.1], "optB88-vdW": [2.8, 2.8, -12.2, -7.0, -3.4], "RPBE": [0.57, 0.57, 11.6, 12.6, 13.1], "log10_prefactor": 17.6}], "N2O*": [{"step": "N2O* → N2* + O*", "values": "as above"}, {"step": "N2O* → N2O(g)", "rev-vdW-DF2": [0.6, 0.6, 10.1, 11.2, 11.9], "r²SCAN+rVV10": [0.79, 0.79, 8.1, 9.5, 10.5], "optB88-vdW": [0.57, 0.57, 10.4, 11.4, 12.1], "RPBE": [-0.22, 0.0, 13.0, 13.1, 13.1], "log10_prefactor": 16.5}, {"step": "N2O* → NO* + N*", "rev-vdW-DF2": [-1.91, 0.2, 10.8, 11.1, 11.3], "r²SCAN+rVV10": [-2.05, 0.16, 11.2, 11.4, 11.6], "optB88-vdW": [-1.86, 0.19, 10.8, 11.1, 11.3], "RPBE": [-1.74, 0.37, 8.9, 9.6, 10.0], "bonds_at_the_saddle": "N–N 1.62 Å", "log10_prefactor": 12.8}], "CH2CHCHCH2*": [{"step": "CH2CHCHCH2* → CH2CHCCH2* + H*", "rev-vdW-DF2": [-0.04, 0.43, 9.8, 10.3, 10.7], "r²SCAN+rVV10": [-0.06, 0.43, 9.8, 10.3, 10.7], "optB88-vdW": [0.06, 0.53, 8.7, 9.5, 10.0], "RPBE": [0.1, 0.58, 8.2, 9.0, 9.6], "bonds_at_the_saddle": "C–H 1.61 Å", "log10_prefactor": 14.1}, {"step": "CH2CHCHCH2* → CH2CHCHCH* + H*", "rev-vdW-DF2": [-0.11, 0.5, 8.8, 9.5, 10.0], "r²SCAN+rVV10": [-0.14, 0.5, 8.7, 9.4, 9.9], "optB88-vdW": [-0.01, 0.6, 7.7, 8.6, 9.2], "RPBE": [0.05, 0.65, 7.2, 8.1, 8.8], "bonds_at_the_saddle": "C–H 1.59 Å", "log10_prefactor": 13.8}, {"step": "CH2CHCHCH2* + O* → CH2CHCCH2* + OH*", "rev-vdW-DF2": [0.25, 1.4, 0.0, 2.3, 3.9], "r²SCAN+rVV10": [0.23, 1.5, -1.0, 1.5, 3.2], "optB88-vdW": [0.31, 1.49, -1.0, 1.5, 3.3], "RPBE": [0.4, 1.58, -1.9, 0.8, 2.6], "bonds_at_the_saddle": "C–H 1.46 Å, H–O 1.27 Å", "log10_prefactor": 14.6}, {"step": "CH2CHCHCH2* → CH2CHCHCH2(g)", "rev-vdW-DF2": [2.32, 2.32, -6.1, -2.0, 1.0], "r²SCAN+rVV10": [2.73, 2.73, -10.5, -5.5, -2.1], "optB88-vdW": [2.23, 2.23, -5.2, -1.1, 1.7], "RPBE": [0.99, 0.99, 8.0, 9.7, 10.9], "log10_prefactor": 18.4}], "(Cp)*": [{"step": "(Cp)* → cyclo[CCHCHCHCH]* + H*", "rev-vdW-DF2": [0.69, 1.13, 2.8, 4.7, 6.0], "r²SCAN+rVV10": [0.66, 1.16, 2.6, 4.5, 5.9], "optB88-vdW": [0.74, 1.19, 2.3, 4.2, 5.6], "RPBE": [0.74, 1.19, 2.3, 4.2, 5.6], "bonds_at_the_saddle": "C–H 1.71 Å", "log10_prefactor": 14.7}, {"step": "(Cp)* → CHCHCHCHCH*", "values": "as above"}, {"step": "(Cp)* + O* → cyclo[CCHCHCHCH]* + OH*", "rev-vdW-DF2": [0.98, 1.73, -3.6, -0.7, 1.5], "r²SCAN+rVV10": [0.95, 1.82, -4.6, -1.4, 0.8], "optB88-vdW": [1.0, 1.76, -4.0, -0.9, 1.2], "RPBE": [1.04, 1.77, -4.0, -1.0, 1.2], "bonds_at_the_saddle": "C–H 1.57 Å, H–O 1.13 Å", "log10_prefactor": 14.6}]}, "the_precursor_alone": {"about": "One dose and purge of the precursor on the clean face at 400 °C, in rev-vdW-DF2's simulation.", "gases_given_off_less_taken_up_per_nm2": {"H2(g)": 5.2, "Rh(CH2CHCHCH2)Cp(g)": -1.8, "CpH(g)": 0.04, "CH2CHCHCH2(g)": 0.021}, "left_on_each_nm2": {"CCHCHCHC*": 1.8, "CCHCHC*": 1.7}, "one_of_its_routes": "Rh(CH2CHCHCH2)Cp(g) → Rh(s) + CCHCHCHC* + CCHCHC* + 3 H2(g)", "steps": [{"step": "Rh(CH2CHCHCH2)Cp(g) → Rh(CH2CHCHCH2)(Cp)*", "values": "as above"}, {"step": "Rh(CH2CHCHCH2)(Cp)* → Rh(CH2CHCHCH2)* + (Cp)*", "values": "as above"}, {"step": "(Cp)* → CHCHCHCHCH*", "values": "as above"}, {"step": "Rh(CH2CHCHCH2)* → Rh(CH2CHCHCH)* + H*", "values": "as above"}, {"step": "Rh(CH2CHCHCH)* → Rh* + CH2CHCHCH*", "values": "as above"}, {"step": "CHCHCHCHCH* → CHCHCHCHC* + H*", "values": "as above"}, {"step": "CHCHCHCHC* → CCHCHCHC* + H*", "values": "as above"}, {"step": "CH2CHCHCH* → CH2CHCHC* + H*", "values": "as above"}, {"step": "CH2CHCHC* → CHCHCHC* + H*", "values": "as above"}, {"step": "CHCHCHC* → CCHCHC* + H*", "values": "as above"}, {"step": "2 H* → H2*, with no saddle by assumption", "times": "3", "values": "as above"}, {"step": "H2* → H2(g)", "times": "3", "values": "as above"}, {"step": "Rh* → Rh(s)", "values": "as above"}]}, "by_thermodynamics": {"about": "Each reactant's most favourable overall reaction by itself or with the film, whatever its rate, among the calculated solids and this network's gases, by rev-vdW-DF2's free energy at 300 °C.", "Rh(CH2CHCHCH2)Cp": {"reaction": "Rh(CH2CHCHCH2)Cp(g) → Rh(s) + 25/4 C(s) + 11/4 CH4(g)", "electronic energy, and free energy at 200, 300 and 400 °C with each gas at 1 bar, in eV": {"rev-vdW-DF2": [-4.74, -5.7, -5.88, -6.05], "r²SCAN+rVV10": [-4.87, -5.83, -6.01, -6.18], "optB88-vdW": [-4.88, -5.84, -6.02, -6.19], "RPBE": [-3.77, -4.73, -4.91, -5.08]}, "agreement": "The functionals agree on the sign at 300 °C, where they differ by up to 1.11 eV, or 19% of its mean size."}, "N2O": {"reaction": "1/2 Rh(s) + N2O(g) → 1/2 RhO2(s) + N2(g)", "electronic energy, and free energy at 200, 300 and 400 °C with each gas at 1 bar, in eV": {"rev-vdW-DF2": [-1.69, -1.63, -1.61, -1.59], "r²SCAN+rVV10": [-1.93, -1.86, -1.84, -1.83], "optB88-vdW": [-1.89, -1.82, -1.8, -1.79], "RPBE": [-1.31, -1.25, -1.23, -1.21]}, "agreement": "The functionals agree on the sign at 300 °C, where they differ by up to 0.61 eV, or 38% of its mean size."}}, "decomposition_in_the_gas": {"method": "Single points in Gaussian bases in our DFT code, on PBE0-D3(BJ) structures, for the single steps that a search with the learned potential OrbMol-v2 found likeliest. Saddles have transition-state theory's rates, and bonds that break without one a ceiling, from rejoining at every collision. The rates are for 10 Pa of the vapour in 100 Pa of N2, and are forward ones alone, so less is lost where the products rejoin. Surfaces, chains and routes of several steps aren't counted, and can be far faster. Against 5 measured rates of silanes' and aluminium alkyls' eliminations at high pressure, the rates were off by a mean factor of 18.1 in ωB97M-V, 19.8 in PBE0-D3(BJ) and 86.0 in r²SCAN-D4. As free-energy barriers, in ωB97M-V, 8 differences between them of over 0.2 eV (0.68 on average) were 29% off, and 100% had the right sign. So ωB97M-V missed our pass mark (tenfold, with differences under 50% off and 85% right in sign). No transition metal's rate was checked, nor the slowing at low pressure. These rates aren't in the simulation.", "Rh(CH2CHCHCH2)Cp": {"fastest_at_400_°C": "Rh(CH2CHCHCH2)Cp → RhCp + CH2CHCHCH2", "doubts": ["Some of these results are doubtful; see the notes after them."], "log10 of a ceiling on the calculated channels' forward rate per second at 200, 300 and 400 °C": {"ωB97M-V": [-13.3, -7.4, -3.3], "PBE0-D3(BJ)": [-15.5, -9.2, -4.9], "r²SCAN-D4": [-17.8, -11.2, -6.5], "ωB97M(2)": [-20.0, -13.0, -8.1], "CCSD(T)": [-18.4, -11.7, -6.9]}, "notes_on_the_results": {"doubts": ["The fastest channel, Rh(CH2CHCHCH2)Cp → RhCp + CH2CHCHCH2, needs a change of spin, so its real rate may be lower by many powers of ten.", "ωB97M-V's energy of Rh(CH2CHCHCH2)Cp → RhCp + CH2CHCHCH2 is 47 kJ/mol below CCSD(T)'s 361 (both electronic), so the main value is unsure."]}}, "N2O": {"fastest_at_400_°C": "N2O → N2 + O", "doubts": ["Some of these results are doubtful; see the notes after them."], "log10 of a ceiling on the calculated channels' forward rate per second at 200, 300 and 400 °C": {"ωB97M-V": [-8.2, -5.2, -3.2], "PBE0-D3(BJ)": [-12.3, -8.5, -5.9], "r²SCAN-D4": [-14.2, -10.2, -7.3], "ωB97M(2)": [-8.5, -5.5, -3.4], "CCSD(T)": [-7.4, -4.6, -2.6]}, "notes_on_the_results": {"doubts": ["The fastest channel, N2O → N2 + O, needs a change of spin, so its real rate may be lower by many powers of ten."]}}}}, "simulated_growth": {"about": "Simulated every 25 °C. Growth is the metal's atoms a nm² in the last cycle, and counts from 0.15. It's unlimited, as in chemical vapour deposition, if it's over 30 or if a dose of the precursor by itself still deposits over a quarter as much after 200 to 1,900 s of it, on the shared steps, which lack any traps or routes that this cycle's add. That deposit may then still be changing, by tenfold or more. What one reactant deposits otherwise is named at about that share, and etching is a net loss of the metal. Such rates assume an endless supply of gas. Self-limited growth needn't be saturated, since the cycle may clear the residues that stop a reactant by itself. A window is where growth is self-limited, the metal's share of the deposit is within 9 at.% of the film's, the precursor doesn't go on depositing with its residues, and no foreign solid is named. One is named only if it's favoured at the end of every dose (in unlimited growth, of the precursor's), among the elements and the incomplete set of compounds, nearly all binary, that were calculated. The face also has to hold over one atom a nm² of each of its foreign elements, even if only in whole ligands, so a solid may be favoured within a window too. Of several, the one that gains most for each of its atoms is named, though another may be more stable. Wherever growth passed those tests as self-limited, up to five cycles were also run with the precursor's dose 100 times as long, and likewise with that of any co-reactant with Al or Zn. The precursor's part of a deposit is its metal, and that co-reactant's is all the rest. Unless that part was then under 4.5 atoms a nm², or under 7.5 times the usual growth, whole runs followed with the dose 10 and 100 times as long, and one that swings gives its mean. A rise from one length to the next is steep if each usual dose's length adds over 0.15 atoms a nm², and over a quarter of the usual growth. Growth doesn't count as self-limited where that part passes 45 atoms a nm² (80 for the precursor on a metal, with a co-reactant of Si or B, or with one of Al or Zn where the precursor alone deposits under 0.15) with or after a steep rise, even if it then levels off. Where the hundredfold dose gave under 45, but over 13.5 and over 22.5 times the usual growth, a dose 1,000 times as long was run too, which counts only if its own rise is steep. All those runs start from the clean face, which a longer dose can poison sooner, so a rise can be missed. The amounts are given up to 400 °C, and not for the further runs. All four functionals put every checked deposition from a halide, a carbonyl or RuO4 too far uphill, by about half of its enthalpy's mean size, so a lack of growth, or etching, may be false even where they agree.", "doubt": "As the precursor lands, a ligand already lets go of much of its hold on the metal, so its binding includes that, and its first barriers aren't those of the whole molecule. Whether a search finds such a form is partly chance, and can make similar precursors' binding differ by over 2 eV. The precursor's carbon has no sink in the model's main runs, so any that stays shuts the face, and limits the growth by assumption. A lack of deposition by the precursor alone, or a window's upper end, is therefore no sign that it's stable. In the other limit, if its carbon can also become graphite with no barrier, which may be too easy, the precursor alone first goes on depositing at 450 °C in rev-vdW-DF2. Only bare C atoms and chains become graphite, so any other fragments can jam the face, and delay that by over 100 K.", "rev-vdW-DF2": {"outcomes": {"50 to 175 °C": "no growth of Rh, with solid C favoured", "200 to 250 °C": "self-limited growth, with solid C favoured", "275 to 625 °C": "self-limited growth", "650 °C": "unlimited growth, with solid C favoured"}, "°C": [100, 150, 200, 250, 300, 350, 400], "Rh in a cycle": [0, 0, 0.57, 1.8, 2.3, 2.4, 2.5], "Rh from the precursor alone, with no sink for its carbon": [0, 0, 0, 0, 0, 0, 0.0073], "Rh from the precursor alone, if its residues can form solids, and its carbon graphite, with no barrier": [0, 0, 0, 0, 0.0086, 0, 0], "still_changing_in_the_last_cycle": "200 to 225 °C", "earlier_cycles_that_did_grow_where_the_last_doesn't,_if_ten_or_more": {"175 °C": 18}, "C left in broken ligands by its first dose": [12, 13, 14, 15, 15, 16, 16], "at_175_°C_where_the_cycles_give_no_growth": {"left_on_each_nm2": {"O*": 7.5, "CCHC*": 4.7, "CHCCH*": 0.7, "N*": 0.49}, "most_limiting_step": "CHCCH* → CHC* + CH*, in the dose and purge of N2O. Its barrier on the bare face is 1.24 eV. Made ten times faster both ways, it raises the growth a few cycles later from 2e-05 to 7.8e-05, the most of 42 tried that pile up no residue. Over the last 20 of 200 more cycles the mean growth is 0.00012 with that haste, and 2.2e-05 without."}}, "r²SCAN+rVV10": {"outcomes": {"50 to 225 °C": "no growth of Rh, with solid C favoured", "250 to 300 °C": "self-limited growth, with solid C favoured", "325 to 625 °C": "self-limited growth", "650 °C": "unlimited growth, with solid C favoured"}, "°C": [100, 150, 200, 250, 300, 350, 400], "Rh in a cycle": [0, 0, 0, 0.19, 2.5, 2.4, 2.4], "Rh from the precursor alone, with no sink for its carbon": [0, 0, 0, 0, 0, 0, 0], "Rh from the precursor alone, if its residues can form solids, and its carbon graphite, with no barrier": [0, 0, 0, 0, 0.011, 0, 0], "still_changing_in_the_last_cycle": "125 °C", "C left in broken ligands by its first dose": [15, 15, 15, 16, 17, 17, 18], "at_225_°C_where_the_cycles_give_no_growth": {"left_on_each_nm2": {"O*": 8.5, "CCHC*": 5.2, "N*": 0.85, "CHCCH*": 0.22}, "most_limiting_step": "None was confirmed. Making CHCCH* → CHC* + CH* ten times faster both ways raises the growth a few cycles later from 0.00024 to 0.00095, the most of 38 tried that pile up no residue, but that gain fades. Over the last 20 of 200 more cycles the mean growth is 0.00029 with that haste, and 0.00023 without. No other step was followed so long."}}, "optB88-vdW": {"outcomes": {"50 to 175 °C": "no growth of Rh, with solid C favoured", "200 to 225 °C": "self-limited growth, with solid C favoured", "250 to 575 °C": "self-limited growth", "600 to 650 °C": "unlimited growth, with solid C favoured"}, "°C": [100, 150, 200, 250, 300, 350, 400], "Rh in a cycle": [0, 0, 1.4, 2.7, 2.8, 3.0, 2.9], "Rh from the precursor alone, with no sink for its carbon": [0.015, 0, 0, 0, 0, 0, 0.0091], "Rh from the precursor alone, if its residues can form solids, and its carbon graphite, with no barrier": [0.015, 0, 0, 0, 0.0079, 0, 0], "still_changing_in_the_last_cycle": "75 to 100 °C", "earlier_cycles_that_did_grow_where_the_last_doesn't,_if_ten_or_more": {"150 °C": 30, "175 °C": 38}, "C left in broken ligands by its first dose": [7.2, 12, 13, 14, 14, 14, 14], "at_175_°C_where_the_cycles_give_no_growth": {"left_on_each_nm2": {"O*": 8.8, "CHCCH*": 4.0, "CCHC*": 1.2, "N*": 0.06}, "most_limiting_step": "CCHC* → CHC* + C*, in the dose and purge of N2O. Its barrier on the bare face is 1.13 eV. Made ten times faster both ways, it raises the growth a few cycles later from 5.3e-05 to 0.0003, the most of 39 tried that pile up no residue. Over the last 20 of 200 more cycles the mean growth is 0.00038 with that haste, and 5.3e-05 without."}}, "RPBE": {"outcomes": {"50 to 250 °C": "no growth of Rh, with solid C favoured", "275 to 375 °C": "self-limited growth, with solid C favoured", "400 to 650 °C": "self-limited growth"}, "°C": [100, 150, 200, 250, 300, 350, 400], "Rh in a cycle": [0, 0, 0.0091, 0.087, 0.36, 0.71, 1.1], "Rh from the precursor alone, with no sink for its carbon": [0, 0, 0, 0, 0, 0, 0], "Rh from the precursor alone, if its residues can form solids, and its carbon graphite, with no barrier": [0, 0, 0, 0.0086, 0, 0.059, 1.7], "C left in broken ligands by its first dose": [4.3, 8.5, 9.8, 11, 10, 8.9, 7.5], "at_250_°C_where_the_cycles_give_no_growth": {"left_on_each_nm2": {"O*": 2.8, "C*": 1.4, "CCHCHCHC*": 1.2, "CCHC*": 0.9}, "most_limiting_step": "N2O* → N2* + O*, in the dose and purge of N2O. Its barrier on the bare face is 0.17 eV. Made ten times faster both ways, it raises the growth a few cycles later from 0.087 to 0.2, the most of 21 tried that pile up no residue. Over the last 20 of 200 more cycles the mean growth is 0.2 with that haste, and 0.086 without."}}, "rev-vdW-DF2, if every adsorbate crowds every other": {"50 to 275 °C": "no growth of Rh, with solid C favoured", "300 to 325 °C": "self-limited growth, with solid C favoured", "350 to 600 °C": "self-limited growth", "625 to 650 °C": "unlimited growth, with solid C favoured"}}, "one_simulated_cycle": {"about": "Cycle 5 of rev-vdW-DF2's simulation at 350 °C, on each nm². Only the largest amounts are given.", "doses": [{"dose": "Rh(CH2CHCHCH2)Cp", "gases_given_off_less_taken_up": {"H2(g)": 7.8, "CO(g)": 4.0, "Rh(CH2CHCHCH2)Cp(g)": -2.4, "H2O(g)": 1.6, "CO2(g)": 1.4, "HCN(g)": 0.39, "CpH(g)": 0.14}, "left_after_its_purge": {"CCHC*": 3.6, "CCHCHCHC*": 0.7, "CCHCHC*": 0.31}}, {"dose": "N2O", "gases_given_off_less_taken_up": {"N2O(g)": -42, "N2(g)": 41, "CO2(g)": 15, "H2O(g)": 2.8, "NO(g)": 0.63, "H2(g)": 0.28, "CO(g)": 0.12}, "left_after_its_purge": {"O*": 8.3, "CN*": 0.39}}]}, "simulated_window_up_to_400_°C": {"rev-vdW-DF2": "275 to 400 °C", "r²SCAN+rVV10": "325 to 400 °C", "optB88-vdW": "250 to 400 °C", "RPBE": "400 °C", "agreement": "All have one, and share 400 °C.", "rev-vdW-DF2, if every adsorbate crowds every other": "350 to 400 °C", "rev-vdW-DF2, if the steps whose tops weren't found have no barrier": "275 to 400 °C", "what the precursor's own deposition leaves of each window if its carbon can also become graphite with no barrier": {"rev-vdW-DF2": "275 to 400 °C", "r²SCAN+rVV10": "325 to 400 °C", "optB88-vdW": "250 to 400 °C", "RPBE": "none"}, "caveat": "Within rev-vdW-DF2's window, a long dose of the precursor by itself favours solid C. It might go on decomposing on that solid, which the model can't show, so a real window may end far lower.", "solids_within_a_cycle": "At 350 °C rev-vdW-DF2 favours solid C after Rh(CH2CHCHCH2)Cp, by 0.94 eV an atom; and RhO2 after N2O, by 0.07 eV an atom. The model keeps such atoms on top, for another dose to remove, so a real film may be less pure, or that solid.", "self-limited growth, without the window's other conditions": {"rev-vdW-DF2": "200 to 400 °C", "r²SCAN+rVV10": "250 to 400 °C", "optB88-vdW": "200 to 400 °C", "RPBE": "275 to 400 °C"}}}